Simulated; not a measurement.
{"conductor": "Ir (fcc)", "space_group": "Fm-3m (225)", "shape": "a free-standing (111) film", "atoms_in_the_bare_cut's_repeat": "Ir8", "nominal_thickness_nm_at_r²SCAN's_lattice": 1.78, "series": ["The (111) films of Ir (fcc)", "Conductors' bare films of about 1.8 nm in thickness"], "about": "The ballistic conductance counts the channels that are open along the current, with the atoms at rest. It's the most that this perfect periodic structure could pass, with ideal contacts, and isn't a resistivity: a real line conducts far less once it's longer than a mean free path, and roughness can scatter its surface's states most.", "method": "Plane-wave PAW DFT in VASP, in r²SCAN, PBEsol, RPBE and PBEsol+SOC, at 450 eV, with the datasets Ir, about 15 Å of vacuum and no dipole correction. The structure is r²SCAN's, and in PBEsol and RPBE it's scaled evenly to that method's own bulk volume, without being relaxed again. PBEsol+SOC adds spin–orbit coupling to PBEsol's converged potential, without further self-consistency. The self-consistent run, which gives the work function, has a Gaussian smearing of 0.06 eV, and k-points that span 60 Å or more. In its fixed potential we took the bands and their slopes at 762 k-points in r²SCAN, on a mesh that is 2 times as fine near the Fermi level. Our own script then continued each level linearly across its cell of that mesh, found the chemical potential at 300 K, and averaged the number of open channels over the electrons' energies. The bulk's values are calculated likewise, along the same direction. The nominal thickness is that of a layer that holds the conductor's atoms at the bulk's mean volume for an atom. The excess energy is at 0 K, over as much of the bulk crystal as its atoms make. 1 fΩ m² is 10⁻¹⁵ Ω m², and one quantum is 77.5 µS.", "structure_found_by": "It's a flat cut through the crystal. It keeps r²SCAN's bulk lattice along its plane, in the shortest repeat. PBEsol relaxed all its atoms, both as cut and from a shaken start with no symmetry. The shaken one ended no lower, to within 5 meV, so r²SCAN then relaxed the other. Longer repeats and other packings weren't searched, so it needn't be the lowest form, and a real film might reconstruct or break up. r²SCAN's relaxation has 0.1 eV of smearing, and k-points that span 40 Å or more. With those it also tried a start with parallel moments and one with mixed signs. No moment of 0.1 μB stayed that lowers the cell by 3 meV, so the final runs start with no spin.", "tests": "Our sums gave free electrons' exact conductance within 1% in one, two and three dimensions, but they can miscount at a node or a small gap, usually upwards, unless the mesh there is very fine. Several metals' bulk conductances are within about 1% of those that a second code, our DFT code, gave by another method, and CoSi's and CuAl2's within 3%. A finer mesh moved most tested bulks' by at most about 1%. In seven films, of Cu, Ru, Mo, NiAl, MoP, CoSi and NbAs, a cutoff of 600 eV, 5 Å more vacuum, denser k-points or a finer mesh for the bands moved r²SCAN's conductance by at most 1.1%, its excess energy by 0.4% and its work function by 0.03 eV (0.7%). ", "lab_check": "The conductance hasn't been checked against measurements. The work functions missed our check, on 24 clean faces of ten elements, in films of 1.5 nm or more, against Derry, Kern and Worth's recommended values (as arXiv:1902.07811 quotes them). On average r²SCAN's were 0.28 eV (5.9%) off, PBEsol's 0.20 eV (4.2%) and RPBE's 0.41 eV (8.7%), mostly too low, where our mark was 5%. Their changes between faces were 38 to 43% off, against a mark of 35%, though about 89% had the right sign.", "results": {"r²SCAN": {"ballistic_conductance_along": {"[10-1]": {"in_quanta_of_2e2_over_h_per_nm_of_width": 40.9, "per_area_of_the_cross_section_per_fOhm_m2": 1.78, "the_bulk's_per_fOhm_m2": 2.01, "over_the_bulk's": 0.887, "quanta_with_the_chemical_potential_shifted_by_eV": {"-0.2": 42.0, "-0.1": 41.6, "+0.1": 39.1, "+0.2": 38.6}, "conductivity_over_the_bulk's_if_all_states_had_one_lifetime": 0.736}, "[1-21]": {"in_quanta_of_2e2_over_h_per_nm_of_width": 39.4, "per_area_of_the_cross_section_per_fOhm_m2": 1.72, "the_bulk's_per_fOhm_m2": 1.99, "over_the_bulk's": 0.862, "quanta_with_the_chemical_potential_shifted_by_eV": {"-0.2": 40.8, "-0.1": 40.3, "+0.1": 37.3, "+0.2": 37.1}, "conductivity_over_the_bulk's_if_all_states_had_one_lifetime": 0.736}}, "density_of_states_at_the_chemical_potential_per_eV_and_atom_of_the_conductor": 0.959, "the_bulk's_density_of_states": 0.876, "work_function_eV": 5.53, "excess_energy_eV_per_atom": 0.25, "excess_energy_per_nominal_surface_J_m2": 2.5}, "PBEsol": {"lengths_scaled_by": 0.9951, "ballistic_conductance_along": {"[10-1]": {"in_quanta_of_2e2_over_h_per_nm_of_width": 40.5, "per_area_of_the_cross_section_per_fOhm_m2": 1.77, "the_bulk's_per_fOhm_m2": 2.04, "over_the_bulk's": 0.868, "quanta_with_the_chemical_potential_shifted_by_eV": {"-0.2": 42.2, "-0.1": 41.6, "+0.1": 38.8, "+0.2": 38.3}, "conductivity_over_the_bulk's_if_all_states_had_one_lifetime": 0.716}, "[1-21]": {"in_quanta_of_2e2_over_h_per_nm_of_width": 38.9, "per_area_of_the_cross_section_per_fOhm_m2": 1.7, "the_bulk's_per_fOhm_m2": 2.02, "over_the_bulk's": 0.841, "quanta_with_the_chemical_potential_shifted_by_eV": {"-0.2": 41.0, "-0.1": 40.3, "+0.1": 37.0, "+0.2": 36.8}, "conductivity_over_the_bulk's_if_all_states_had_one_lifetime": 0.716}}, "density_of_states_at_the_chemical_potential_per_eV_and_atom_of_the_conductor": 0.98, "the_bulk's_density_of_states": 0.895, "work_function_eV": 5.62, "excess_energy_eV_per_atom": 0.264, "excess_energy_per_nominal_surface_J_m2": 2.66}, "RPBE": {"lengths_scaled_by": 1.0091, "ballistic_conductance_along": {"[10-1]": {"in_quanta_of_2e2_over_h_per_nm_of_width": 40.2, "per_area_of_the_cross_section_per_fOhm_m2": 1.73, "the_bulk's_per_fOhm_m2": 1.99, "over_the_bulk's": 0.87, "quanta_with_the_chemical_potential_shifted_by_eV": {"-0.2": 42.1, "-0.1": 41.4, "+0.1": 38.6, "+0.2": 38.4}, "conductivity_over_the_bulk's_if_all_states_had_one_lifetime": 0.721}, "[1-21]": {"in_quanta_of_2e2_over_h_per_nm_of_width": 38.6, "per_area_of_the_cross_section_per_fOhm_m2": 1.67, "the_bulk's_per_fOhm_m2": 1.98, "over_the_bulk's": 0.844, "quanta_with_the_chemical_potential_shifted_by_eV": {"-0.2": 41.0, "-0.1": 40.2, "+0.1": 36.8, "+0.2": 37.0}, "conductivity_over_the_bulk's_if_all_states_had_one_lifetime": 0.721}}, "density_of_states_at_the_chemical_potential_per_eV_and_atom_of_the_conductor": 1.05, "the_bulk's_density_of_states": 0.967, "work_function_eV": 5.34, "excess_energy_eV_per_atom": 0.211, "excess_energy_per_nominal_surface_J_m2": 2.07}, "PBEsol+SOC": {"lengths_scaled_by": 0.9951, "ballistic_conductance_along": {"[10-1]": {"in_quanta_of_2e2_over_h_per_nm_of_width": 38.5, "per_area_of_the_cross_section_per_fOhm_m2": 1.69, "the_bulk's_per_fOhm_m2": 1.94, "over_the_bulk's": 0.868, "quanta_with_the_chemical_potential_shifted_by_eV": {"-0.2": 39.2, "-0.1": 39.3, "+0.1": 36.5, "+0.2": 35.8}, "conductivity_over_the_bulk's_if_all_states_had_one_lifetime": 0.683}, "[1-21]": {"in_quanta_of_2e2_over_h_per_nm_of_width": 37.0, "per_area_of_the_cross_section_per_fOhm_m2": 1.62, "the_bulk's_per_fOhm_m2": 1.92, "over_the_bulk's": 0.844, "quanta_with_the_chemical_potential_shifted_by_eV": {"-0.2": 38.2, "-0.1": 38.0, "+0.1": 34.9, "+0.2": 34.3}, "conductivity_over_the_bulk's_if_all_states_had_one_lifetime": 0.683}}, "density_of_states_at_the_chemical_potential_per_eV_and_atom_of_the_conductor": 1.02, "the_bulk's_density_of_states": 0.91}}, "agreement_on_the_conductance_per_area": {"[10-1]": {"range_across_methods_as_percent_of_their_mean": 5, "it_is": "below the bulk's in every method"}, "[1-21]": {"range_across_methods_as_percent_of_their_mean": 6, "it_is": "below the bulk's in every method"}}, "inside_the_film": {"about": "In r²SCAN. The shares of the conductance along [10-1] weigh each state by its projections on the atoms' spheres, which favour d orbitals.", "layers": 8, "spacings_of_the_top_layers_in_the_bulk_and_here_A": [[2.224, 2.173], [2.224, 2.21], [2.224, 2.236]], "percent_of_the_conductance_by_layer_from_the_top": [["Ir", 14.8], ["Ir", 12.9], ["Ir", 11.1], ["Ir", 11.1], ["Ir", 11.1], ["Ir", 11.1], ["Ir", 12.9], ["Ir", 14.8]]}, "structure_in_r²SCAN": {"repeat_A": [[2.724, 0.0, 0.0], [1.362, 2.3591, 0.0]], "currents'_directions": {"[10-1]": [1.0, 0.0, 0.0], "[1-21]": [0.0, -1.0, 0.0]}, "atoms_A": [["Ir", 1.362, 0.786, 7.571], ["Ir", 0.0, 0.0, 9.745], ["Ir", 2.724, 1.573, 11.955], ["Ir", 1.362, 0.786, 14.19], ["Ir", 0.0, 0.0, 16.41], ["Ir", 2.724, 1.573, 18.645], ["Ir", 1.362, 0.786, 20.855], ["Ir", 0.0, 0.0, 23.029]]}, "run_times": ["r²SCAN relaxation of a bulk crystal, in VASP, 2 runs (1 atoms): 13 to 29 s each on 16 vCPUs (AMD EPYC).", "r²SCAN bands of a bulk crystal, in VASP (1 atoms): 200 s on 16 vCPUs (AMD EPYC).", "PBEsol relaxation of a bulk crystal, in VASP, 2 runs (1 atoms): 6 to 26 s each on 16 vCPUs (AMD EPYC).", "PBEsol bands of a bulk crystal, in VASP (1 atoms): 95 s on 16 vCPUs (AMD EPYC).", "RPBE relaxation of a bulk crystal, in VASP, 2 runs (1 atoms): 7 to 15 s each on 16 vCPUs (AMD EPYC).", "RPBE bands of a bulk crystal, in VASP (1 atoms): 379 s on 16 vCPUs (AMD EPYC).", "PBEsol bands with spin–orbit coupling of a bulk crystal, in VASP (1 atoms): 740 s on 16 vCPUs (AMD EPYC).", "PBEsol relaxation of a film, in VASP, 2 runs (8 atoms): 152 to 397 s each on 16 vCPUs (AMD EPYC).", "r²SCAN relaxation of a film, in VASP (8 atoms): 187 s on 16 vCPUs (AMD EPYC).", "r²SCAN single point of a film, in VASP, 2 runs (8 atoms): 816 to 858 s each on 16 vCPUs (AMD EPYC, Intel Xeon).", "r²SCAN bands of a film, in VASP (8 atoms): 1,299 s on 16 vCPUs (AMD EPYC).", "r²SCAN single point of a bulk crystal, in VASP (1 atoms): 42 s on 16 vCPUs (AMD EPYC).", "PBEsol bands of a film, in VASP (8 atoms): 417 s on 16 vCPUs (AMD EPYC).", "PBEsol single point of a bulk crystal, in VASP (1 atoms): 28 s on 16 vCPUs (Intel Xeon).", "RPBE bands of a film, in VASP (8 atoms): 667 s on 16 vCPUs (AMD EPYC).", "RPBE single point of a bulk crystal, in VASP (1 atoms): 20 s on 16 vCPUs (Intel Xeon).", "PBEsol bands with spin–orbit coupling of a film, in VASP (8 atoms): 3,399 s on 16 vCPUs (AMD EPYC)."]}